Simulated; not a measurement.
{"formula": "KGaAl2Br8", "space_group": "R-3", "property": "refractive index and optical absorption", "method": {"name": "r²SCAN+rVV10 by independent particles, moved to HSE06's gap, without excitons, local fields, phonons or spin–orbit coupling", "program": "dft", "known_error": "In our tests on 54 crystals with direct gaps over 1.2 eV, it missed the refractive index measured below the gap by 3% on average, while Abbe numbers were about a quarter too high, and absorption near the edge was often only half the measured."}, "notes": ["The onsets rest on HSE06's gap, which is too narrow in such halides, and leave out excitons, which lower a real edge and so take back part of that error. In our tests on five, that gap lay from 1.5 eV under the measured edge of absorption to 0.3 above it.", "Coordinates of k are in the reciprocal axes of the conventional cell.", "The remaining notes are on the crystal's structure and ground state.", "The gap of a halide in r²SCAN+rVV10 is typically 25 to 35% too narrow, by our tests."], "values": {"refractive_index_at_long_wavelengths": 1.84, "electronic_permittivity": 3.38, "refractive_index_at_589_nm": 1.88, "refractive_index_at_589_nm_by_polarisation": {"across c": 1.89, "along c": 1.88}, "birefringence_at_long_wavelengths": 0.009, "birefringence_at_589_nm": 0.011, "abbe_number": 25, "onset_of_direct_absorption_at_1_per_μm_eV": 4.79, "onset_above_band_gap_eV": 0.18, "onset_of_direct_absorption_at_10_per_μm_eV": 4.98, "direct_absorption_at_589_nm_per_μm": 0, "efficiency_of_an_ideal_solar_cell_0.5_μm_thick_by_direct_absorption_percent": 0.0}, "structure": {"cell": {"a": 6.852, "c": 28.527}, "sites": [["K", "3a", 0, 0, 0], ["Ga", "3b", 0, 0, 0.5], ["Al", "6c", 0, 0, 0.2557], ["Br", "6c", 0, 0, 0.3362], ["Br", "18f", -0.0058, 0.3716, 0.4373]], "relaxed_in": "r²SCAN+rVV10", "starting_structure": "a calculated one from the Alexandria database"}, "ground_state": {"method": "r²SCAN+rVV10", "program": "dft", "energy_above_hull_meV_per_atom": 23, "magnetic_order": "none"}, "notes_on_the_results": {"notes": ["Every transition is moved up by 0.52 eV, which makes the least direct gap 4.78 eV, as in HSE06. The band gap in HSE06 is 4.62 eV, and without phonons nothing is absorbed between the two.", "The transition across r²SCAN+rVV10's least direct gap, at the zone-boundary point k = (0, 0, 1.5), is allowed: its Kane energy 2|p|²/m is 1.48 eV, as a mean over polarisations (0.00 across c and 4.4 along c).", "Some polarisation reaches 1 per μm at 4.78 eV, and at 4.94 eV all of them do, a spread of 0.15 eV. By axis, it is first reached at 4.94 eV across c and 4.78 eV along c.", "Up to 12 eV, the mean ε₂, smoothed by 0.1 eV, has peaks of 4.5 at 5.2 eV, 3.3 at 6.4 eV and 5.5 at 9.4 eV."]}, "run_times": {"this_property": ["HSE06 single point with band energies (12 atoms, 16 k-points, bands at 5 k-points): 17 s on 16 vCPUs (Intel Xeon).", "r²SCAN+rVV10 single point with independent-particle optics (12 atoms, 49 k-points, 109 bands, k·p interpolation between the k-points): 53 s on 4 vCPUs (Intel Xeon).", "r²SCAN+rVV10 single point with independent-particle optics (12 atoms, 49 k-points, 1 k-point for the optics, 32 empty bands): 41 s on 4 vCPUs (Intel Xeon).", "Together these used 11 vCPU-minutes."]}}